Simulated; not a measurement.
{"material": "amorphous SiO₂/largely crystalline HfO₂ with an oxide layer of 50% Ce and 50% Yb, at 3.6×10¹⁴ cations/cm²", "family": "thinner and thicker dipole layers between amorphous silica and largely crystalline hafnia", "design": {"dopant": "Ce", "codopant": "Yb", "share": 50, "cations": 4}, "added_cations_1e14_per_cm2": {"Ce": 1.81, "Yb": 1.81}, "method": "Learned potentials made this structure. NEP89 quenched the two films, and PET-MAD relaxed them, and then, with every mass set to 25 u, melted the middle of the stack at 5000 K, held it at 3200 K for 4.5 ps, cooled it to 1400 K in 9 ps and then to 100 K, and relaxed it. r²SCAN in VASP at 420 eV (PAW, Γ point, dipole correction) then relaxed it for up to 12 steps, towards 0.12 eV/Å. Atoms tagged 0 stayed where the potentials put them, and those tagged 2 moved as one body. A threshold shift is the vacuum step of a blank, which is the same stack with a layer of HfO₂, less this stack's. The learned potential is poor for open 4f shells, so it melted Lu in place of Yb, and only the DFT relaxation tells the two apart. There Yb is trivalent, with its 4f electrons held in the core, so their levels are left out of the gap. Our DFT code has no PAW file of Eu, Gd or Yb with 4f in the core, so VASP calculated these cells. The undoped ones are our DFT code's. The blank's layer has as many cations as this one. What HSE06 adds to the blank is taken from a blank with eight. No cell was tested for whether bonds still join the silica to the hafnia.", "check_against_measurements": "At this dose the method failed its check. With La, Al and Y, mean shifts from the blank were 0.165 V off, where predicting no shift gives 0.166, though the three came out in the measured order. From the stack with no layer, which wasn't the check's zero, they were 0.05 V off. The measured values were interpolated or scaled from other doses, and the other elements and quantities are unchecked at this one. No measured shift was compared for Ce. No measured shift was compared for Yb.", "limits": "There is no silicon channel, gate metal or fixed charge, and the layer was put at the interface by hand. The potentials have no explicit long-range electrostatics. PET-MAD's energies favour large dipoles more than r²SCAN's do, so it probably exaggerates differences between layers. The slab's free faces can set its gap. The melt's height is fixed by an assumed volume for each oxide, which the added thickness mostly repeats.", "note": "This is one small glass. Its step scatters from glass to glass by 0.6 to 1.2 V, depending on the layer, so only the mean of many is a prediction. A state's shares are of its weight inside VASP's PAW spheres, and another division would give other shares.", "zero_of_the_shifts": "The blank only adds HfO₂ to HfO₂, which should shift nothing, yet its vacuum step lies 0.21 ± 0.05 V from that of the stack with no layer, for an unknown cause. So the zero of these shifts is unsure by about that much, and those from the blank were mostly more negative than the measured ones.", "threshold_shift_of_all_cells_V": {"mean": -0.228, "standard_error": 0.074, "cells": 122, "mean_from_the_stack_with_no_layer": -0.015}, "r2SCAN": {"vacuum_step_hafnia_less_silica_eV": -1.492, "slab_gap_eV": 1.36, "highest_filled_state_shares": {"O": 0.84, "Si": 0.01, "Hf": 0.01, "Yb": 0.08, "Ce": 0.06}, "lowest_empty_state_shares": {"O": 0.01, "Si": 0.0, "Hf": 0.0, "Yb": 0.0, "Ce": 0.99}, "threshold_shift_V": 0.833, "largest_force_left_eV_per_angstrom": 0.924, "dopants": {"Ce": {"effective_coordination_number": 5.3, "oxygen_bond_angstrom": 2.263, "share_of_its_oxygens_on_Si": 0.25, "share_of_its_oxygens_on_Hf": 0.92}, "Yb": {"effective_coordination_number": 4.29, "oxygen_bond_angstrom": 2.163, "share_of_its_oxygens_on_Si": 0.78, "share_of_its_oxygens_on_Hf": 0.22}}, "Si_O_Si_bridges": 42, "oxygens_on_one_Si": 12, "O_O_bonds": 0}, "structure_from_the_learned_potentials": {"cell_angstrom": [10.5, 10.5, 28.0], "elements": "O O Si O O Si O O O O Si Si O Si O O Si Si Si O Si O O O Si Si O O O O Si Si O O O O Si O O O O O Si O Si Si O Si O O O O Si O O O O O O O O Si O Si Si Si O O Si O O O O O Hf O O O O O O Hf Hf Hf Hf O Hf Hf O O O O O O O Hf O Hf O O O O O O Hf O Hf Hf O O Hf O Hf O O O O O Hf Hf Hf O O Hf O O O Hf O O O Hf Hf O O Hf O O O O Hf Hf O O O O Yb Ce O Yb O O O O Ce", "tags": "10011100110111100111001010010100011010000001010000110001011001111111010121122121211112211111222221211221122211222122111111112222111221221211222211111111111", "positions_angstrom": [[8.831, 3.824, 12.418], [4.109, 6.675, 7.469], [1.584, 4.051, 7.992], [9.01, 8.318, 11.599], [7.055, 5.046, 11.253], [1.931, 3.471, 11.161], [2.352, 7.379, 5.716], [8.678, 5.124, 7.609], [5.838, 2.432, 12.515], [8.756, 3.634, 9.722], [1.629, 8.667, 6.436], [0.398, 7.393, 14.207], [9.449, 7.985, 14.588], [1.952, 8.966, 9.551], [8.981, 0.437, 12.163], [1.655, 8.47, 8.062], [7.398, 9.168, 8.525], [8.116, 7.203, 15.167], [8.161, 9.717, 11.561], [3.331, 2.705, 11.458], [3.836, 0.393, 6.294], [2.869, 3.189, 7.524], [3.145, 6.785, 13.265], [0.127, 3.354, 7.828], [4.49, 6.127, 12.671], [7.943, 5.652, 6.245], [7.91, 9.407, 5.425], [0.456, 6.959, 12.679], [6.96, 10.434, 7.605], [5.95, 7.617, 17.18], [5.672, 6.67, 7.889], [6.789, 10.482, 5.984], [5.194, 10.15, 5.744], [1.993, 0.129, 9.659], [9.608, 5.929, 10.742], [5.534, 3.272, 6.65], [10.243, 7.345, 11.301], [0.074, 8.82, 5.948], [6.182, 8.06, 8.584], [6.534, 6.389, 6.557], [7.602, 4.289, 5.373], [2.514, 9.981, 6.042], [3.943, 3.288, 6.295], [3.616, 8.955, 9.698], [9.007, 8.393, 6.151], [6.072, 8.614, 13.548], [3.984, 0.674, 7.899], [2.973, 6.073, 6.463], [8.116, 2.613, 7.276], [3.692, 1.853, 5.54], [0.719, 2.452, 11.32], [1.84, 4.19, 9.661], [9.042, 3.619, 8.124], [3.614, 4.779, 5.64], [7.008, 1.477, 5.34], [4.516, 5.654, 11.106], [8.846, 6.849, 5.598], [1.87, 4.398, 12.576], [0.685, 6.053, 15.096], [8.65, 8.45, 7.749], [5.913, 5.393, 8.857], [3.664, 0.118, 9.426], [4.682, 0.801, 10.478], [8.674, 4.619, 11.006], [4.869, 2.25, 11.247], [5.679, 4.84, 10.319], [0.907, 8.107, 10.442], [5.433, 3.281, 10.098], [7.038, 2.917, 6.11], [7.736, 9.775, 9.973], [1.665, 5.462, 7.214], [5.714, 7.184, 12.85], [0.445, 5.94, 22.654], [3.906, 3.904, 16.928], [2.578, 4.14, 18.494], [8.086, 7.682, 20.645], [5.365, 0.686, 20.84], [1.257, 0.676, 16.803], [8.13, 2.43, 22.6], [3.418, 8.521, 16.872], [0.44, 2.441, 22.659], [5.209, 9.553, 17.432], [2.446, 7.776, 18.55], [0.005, 5.795, 17.278], [5.189, 5.688, 17.213], [0.438, 9.443, 22.66], [6.838, 4.181, 22.227], [7.628, 7.58, 18.561], [3.756, 6.21, 15.758], [0.363, 2.58, 14.83], [4.772, 4.803, 13.579], [6.688, 5.786, 18.741], [8.086, 4.179, 20.642], [8.13, 9.427, 22.605], [5.365, 4.186, 20.837], [1.588, 7.692, 22.231], [0.115, 0.688, 20.843], [2.521, 0.72, 18.505], [2.836, 7.698, 20.644], [1.427, 2.464, 18.544], [7.685, 5.773, 14.622], [8.086, 0.678, 20.647], [5.365, 7.689, 20.839], [8.63, 7.205, 16.762], [5.266, 2.361, 17.464], [0.113, 7.691, 20.844], [4.25, 2.437, 21.126], [6.836, 7.682, 22.23], [1.406, 8.609, 14.61], [9.265, 4.13, 16.984], [1.586, 0.691, 22.234], [8.135, 5.926, 22.6], [9.501, 2.436, 21.128], [6.442, 0.698, 16.998], [5.689, 2.434, 22.654], [2.881, 9.443, 22.604], [6.693, 2.418, 18.874], [9.21, 2.405, 18.979], [7.904, 4.095, 18.503], [3.284, 8.014, 14.934], [0.076, 2.46, 16.814], [3.967, 2.46, 19.043], [4.004, 9.451, 19.058], [7.916, 0.712, 18.507], [2.836, 4.189, 20.641], [2.886, 5.941, 22.595], [2.883, 2.444, 22.603], [9.503, 5.935, 21.128], [7.025, 8.36, 14.841], [1.436, 9.51, 18.787], [6.425, 4.038, 16.889], [9.499, 9.438, 21.131], [6.834, 0.681, 22.231], [6.708, 9.429, 18.8], [5.692, 5.935, 22.651], [4.253, 5.938, 21.122], [9.232, 5.946, 18.952], [0.115, 4.186, 20.843], [1.449, 5.863, 18.75], [9.181, 9.394, 18.807], [1.59, 4.189, 22.229], [4.248, 9.438, 21.13], [5.688, 9.434, 22.658], [2.836, 0.695, 20.648], [6.791, 9.515, 12.438], [3.969, 5.958, 18.813], [6.814, 4.168, 13.417], [2.412, 4.586, 14.585], [0.883, 7.642, 17.174], [10.026, 2.09, 12.873], [9.167, 0.872, 16.862], [3.965, 0.761, 17.096], [1.338, 4.261, 16.777], [4.712, 9.194, 14.235], [10.45, 9.538, 16.94]]}, "structure_after_r2SCAN": {"cell_angstrom": [10.5, 10.5, 28.0], "elements": "O O Si O O Si O O O O Si Si O Si O O Si Si Si O Si O O O Si Si O O O O Si Si O O O O Si O O O O O Si O Si Si O Si O O O O Si O O O O O O O O Si O Si Si Si O O Si O O O O O Hf O O O O O O Hf Hf Hf Hf O Hf Hf O O O O O O O Hf O Hf O O O O O O Hf O Hf Hf O O Hf O Hf O O O O O Hf Hf Hf O O Hf O O O Hf O O O Hf Hf O O Hf O O O O Hf Hf O O O O Yb Ce O Yb O O O O Ce", "tags": "10011100110111100111001010010100011010000001010000110001011001111111010121122121211112211111222221211221122211222122111111112222111221221211222211111111111", "positions_angstrom": [[8.83, 3.777, 12.359], [4.109, 6.675, 7.469], [1.584, 4.051, 7.992], [8.878, 8.242, 11.592], [7.014, 4.995, 11.243], [1.857, 3.345, 11.036], [2.352, 7.379, 5.716], [8.678, 5.124, 7.609], [5.809, 2.292, 12.521], [8.716, 3.568, 9.711], [1.629, 8.667, 6.436], [0.406, 7.184, 13.912], [9.494, 7.863, 14.294], [1.87, 9.002, 9.539], [8.928, 0.368, 12.17], [1.655, 8.47, 8.062], [7.398, 9.168, 8.525], [8.113, 7.16, 14.831], [8.105, 9.683, 11.518], [3.307, 2.811, 11.592], [3.836, 0.393, 6.294], [2.869, 3.189, 7.524], [2.955, 6.394, 13.104], [0.127, 3.354, 7.828], [4.418, 5.972, 12.608], [7.943, 5.652, 6.245], [7.91, 9.407, 5.425], [0.396, 6.743, 12.398], [6.96, 10.434, 7.605], [5.817, 7.389, 16.697], [5.672, 6.67, 7.889], [6.789, 10.482, 5.984], [5.194, 10.15, 5.744], [1.928, 0.159, 9.567], [9.452, 5.925, 10.529], [5.534, 3.272, 6.65], [10.102, 7.304, 11.129], [0.074, 8.82, 5.948], [6.182, 8.06, 8.584], [6.534, 6.389, 6.557], [7.602, 4.289, 5.373], [2.514, 9.981, 6.042], [3.943, 3.288, 6.295], [3.527, 8.967, 9.77], [9.007, 8.393, 6.151], [5.997, 8.71, 13.495], [3.984, 0.674, 7.899], [2.973, 6.073, 6.463], [8.116, 2.613, 7.276], [3.692, 1.853, 5.54], [0.77, 2.178, 10.999], [1.851, 4.194, 9.637], [9.042, 3.619, 8.124], [3.614, 4.779, 5.64], [7.008, 1.477, 5.34], [4.515, 5.628, 11.041], [8.846, 6.849, 5.598], [1.401, 4.185, 12.412], [0.536, 5.822, 14.791], [8.65, 8.45, 7.749], [5.913, 5.393, 8.857], [3.598, 0.119, 9.409], [4.54, 0.811, 10.512], [8.603, 4.591, 10.968], [4.811, 2.237, 11.267], [5.688, 4.793, 10.295], [0.74, 8.197, 10.368], [5.365, 3.243, 10.101], [7.038, 2.917, 6.11], [7.76, 9.81, 9.939], [1.665, 5.462, 7.214], [5.263, 7.326, 12.991], [0.397, 5.727, 22.154], [3.832, 3.687, 16.441], [2.564, 3.948, 18.066], [8.037, 7.468, 20.145], [5.317, 0.472, 20.34], [1.203, 0.524, 16.419], [8.082, 2.216, 22.1], [3.302, 8.429, 16.43], [0.392, 2.227, 22.159], [5.134, 9.384, 16.876], [2.412, 7.578, 18.072], [-0.049, 5.619, 16.916], [5.101, 5.462, 16.673], [0.39, 9.229, 22.16], [6.79, 3.967, 21.727], [7.491, 7.358, 18.11], [3.492, 6.079, 15.558], [0.509, 2.505, 14.562], [4.909, 4.776, 13.542], [6.617, 5.514, 18.157], [8.038, 3.965, 20.142], [8.082, 9.213, 22.106], [5.317, 3.972, 20.337], [1.539, 7.478, 21.731], [0.067, 0.475, 20.343], [2.508, 0.494, 18.052], [2.787, 7.484, 20.144], [1.415, 2.257, 18.182], [7.629, 5.794, 14.229], [8.037, 0.464, 20.147], [5.317, 7.476, 20.339], [8.594, 7.053, 16.412], [5.218, 2.158, 16.925], [0.065, 7.477, 20.344], [4.202, 2.223, 20.626], [6.788, 7.468, 21.73], [1.45, 8.377, 14.247], [9.208, 3.942, 16.523], [1.537, 0.477, 21.734], [8.087, 5.712, 22.1], [9.453, 2.222, 20.628], [6.406, 0.506, 16.521], [5.641, 2.221, 22.154], [2.833, 9.229, 22.104], [6.668, 2.258, 18.312], [9.2, 2.216, 18.481], [7.874, 3.892, 18.025], [3.315, 7.829, 14.559], [0.034, 2.244, 16.592], [3.964, 2.266, 18.551], [3.98, 9.27, 18.565], [7.841, 0.483, 18.022], [2.788, 3.975, 20.141], [2.838, 5.727, 22.095], [2.835, 2.23, 22.103], [9.455, 5.721, 20.628], [7.105, 8.42, 14.629], [1.409, 9.29, 18.341], [6.367, 3.792, 16.137], [9.451, 9.224, 20.632], [6.786, 0.467, 21.731], [6.658, 9.217, 18.26], [5.644, 5.721, 22.151], [4.205, 5.724, 20.622], [9.141, 5.71, 18.51], [0.067, 3.972, 20.343], [1.414, 5.674, 18.346], [9.122, 9.226, 18.365], [1.542, 3.975, 21.729], [4.2, 9.225, 20.63], [5.64, 9.22, 22.158], [2.788, 0.481, 20.148], [6.654, 9.492, 12.28], [3.953, 5.683, 18.35], [6.841, 3.88, 13.603], [2.174, 4.274, 14.372], [0.823, 7.426, 16.762], [10.07, 2.069, 12.62], [9.127, 0.675, 16.438], [3.922, 0.606, 16.615], [1.244, 4.053, 16.464], [4.748, 9.283, 14.362], [10.425, 9.342, 16.561]]}, "run_times": ["melt and quench of 2 cells with the learned potential PET-MAD, 64 runs (155 atoms): 1,972 to 4,486 s each on 4 vCPUs (AMD EPYC, Intel Xeon).", "r²SCAN relaxation in VASP, 128 runs (155 atoms): 1,279 to 12,850 s each on 16 vCPUs (AMD EPYC, Intel Xeon).", "HSE06 single point in VASP, 4 runs (155 atoms): 1,274 to 2,523 s each on 16 vCPUs (AMD EPYC, Intel Xeon)."]}